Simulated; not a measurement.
{"formula": "Na2Cr2HfS6", "space_group": "C2/m", "property": "band gap", "method": {"name": "HSE06, without phonons or spin–orbit coupling, but for the values that name the coupling", "program": "dft", "known_error": "In our tests on 44 magnetic insulators of 3d metals, HSE06 missed the measured gap, mostly an edge of absorption, by 0.7 eV on average, and was usually too wide."}, "notes": ["Whether the gap is direct is judged in the zone of the magnetic cell, which is twice as large as the crystal's primitive cell and folds its bands.", "HSE06 can open a false gap in a magnetic chalcogenide, pnictide or intermetallic compound of V, Cr, Fe, Co or Ni that is really a metal, or make a real gap far too wide: in one of our tests three times the measured one.", "Excitations within a partly filled d shell can absorb light far below this gap.", "That is with the moments along c, and is only an estimate, since a magnet's band edges may be other states in the two methods.", "The remaining notes are on the crystal's structure and ground state.", "r²SCAN can choose the wrong magnetic order, or give one to a crystal that really has none."], "values": {"band_gap_eV": 2.57, "gap_type": "indirect", "least_direct_gap_eV": 2.63, "band_gap_with_spin_orbit_eV": 2.53}, "structure": {"cell": {"a": 6.15, "b": 10.67, "c": 7.012, "beta": 106.75}, "sites": [["Na", "4g", 0, 0.1644, 0], ["Cr", "4h", 0, 0.3338, 0.5], ["Hf", "2c", 0, 0, 0.5], ["S", "4i", 0.2775, 0, 0.2933], ["S", "8j", 0.2394, 0.1737, 0.7039]], "relaxed_in": "r²SCAN", "starting_structure": "a guess, made by putting other elements into another crystal's structure, and relaxing or resizing it with learned potentials"}, "ground_state": {"method": "r²SCAN", "program": "dft", "energy_above_hull_meV_per_atom": 0, "band_gap_eV": 1.94, "band_gap_with_spin_orbit_eV": 1.89, "magnetic_order": "antiferromagnetic"}, "notes_on_the_results": {"notes": ["The gap with spin–orbit coupling is HSE06's, less the 0.04 eV that the coupling takes from the gap in r²SCAN on this structure."]}, "run_times": {"this_property": ["HSE06 single point with band energies (22 atoms, 24 k-points, bands at 4 k-points, spin-polarised): 55 s on 16 vCPUs (AMD EPYC)."]}}